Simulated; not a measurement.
{"material": "amorphous SiO₂/largely crystalline HfO₂ with an oxide layer of Ga, at 10.9×10¹⁴ cations/cm²", "family": "thinner and thicker dipole layers between amorphous silica and largely crystalline hafnia", "design": {"dopant": "Ga", "codopant": null, "share": 50, "cations": 12}, "added_cations_1e14_per_cm2": {"Ga": 10.88}, "method": "Learned potentials made this structure. NEP89 quenched the two films, and PET-MAD relaxed them, and then, with every mass set to 25 u, melted the middle of the stack at 5000 K, held it at 3200 K for 4.5 ps, cooled it to 1400 K in 9 ps and then to 100 K, and relaxed it. r²SCAN at 500 eV (PAW, Γ point, dipole correction) then relaxed it for up to 12 steps, towards 0.12 eV/Å. Atoms tagged 0 stayed where the potentials put them, and those tagged 2 moved as one body. The undoped stacks' and crystalline oxides' values were calculated beforehand in the DFT code, with the same PAW files. A threshold shift is the vacuum step of a blank, which is the same stack with a layer of HfO₂, less this stack's. The blank's layer has as many cations as this one. What HSE06 adds to the blank is taken from a blank with eight. No cell was tested for whether bonds still join the silica to the hafnia.", "check_against_measurements": "At this dose the method failed its check. With La, Al and Y, mean shifts from the blank were 0.37 V off, where predicting no shift gives 0.29, though the three came out in the measured order. From the stack with no layer, which wasn't the check's zero, they were 0.20 V off. The measured values were interpolated or scaled from other doses, and the other elements and quantities are unchecked at this one. No measured shift was compared for Ga.", "limits": "There is no silicon channel, gate metal or fixed charge, and the layer was put at the interface by hand. The potentials have no explicit long-range electrostatics. PET-MAD's energies favour large dipoles more than r²SCAN's do, so it probably exaggerates differences between layers. The slab's free faces can set its gap. The melt's height is fixed by an assumed volume for each oxide, which the added thickness mostly repeats.", "note": "This is one small glass. Its step scatters from glass to glass by 0.6 to 1.2 V, depending on the layer, so only the mean of many is a prediction. A state's shares are as the DFT code divides it among the atoms, and another division would give other shares.", "zero_of_the_shifts": "The blank only adds HfO₂ to HfO₂, which should shift nothing, yet its vacuum step lies 0.41 ± 0.05 V from that of the stack with no layer, for an unknown cause. So the zero of these shifts is unsure by about that much, and those from the blank were mostly more negative than the measured ones.", "threshold_shift_of_all_cells_V": {"mean": 0.132, "standard_error": 0.076, "cells": 128, "mean_from_the_stack_with_no_layer": 0.542}, "r2SCAN": {"vacuum_step_hafnia_less_silica_eV": -2.283, "slab_gap_eV": 3.474, "highest_filled_state_shares": {"O": 0.95, "Si": 0.01, "Hf": 0.03, "Ga": 0.01}, "lowest_empty_state_shares": {"O": 0.56, "Si": 0.01, "Hf": 0.11, "Ga": 0.32}, "threshold_shift_V": 0.506, "largest_force_left_eV_per_angstrom": 0.146, "dopants": {"Ga": {"effective_coordination_number": 4.01, "oxygen_bond_angstrom": 1.866, "share_of_its_oxygens_on_Si": 0.19, "share_of_its_oxygens_on_Hf": 0.83}}, "Si_O_Si_bridges": 45, "oxygens_on_one_Si": 7, "O_O_bonds": 0}, "structure_from_the_learned_potentials": {"cell_angstrom": [10.5, 10.5, 30.0], "elements": "O Si O Si O O O O O O Si O Si O O O O Si O Si O O O Si O O Si O O O O Si Si Si O O Si O Si O O O O O O O Si Si Si O Si O Si Si O Si O O O O Si O Si Si O O O O O O Si O O Hf O O O O O O O Hf O O Hf O O Hf Hf Hf Hf O O O O O Hf O O O O O Hf O Hf Hf Hf O Hf O Hf Hf O O O Hf O Hf Hf O O O O Hf O O O O O O Hf O O Hf O O Hf O O Hf Hf O O O O Ga O O O O O Ga O Ga Ga Ga Ga Ga Ga Ga O O O O O Ga Ga O O Ga O O O O", "tags": "100011000101101101011011100110011111000111001110001001111000010000000100112112122211122211122211212112212121122112112112212212222112221121122211111111111111111111111111111111", "positions_angstrom": [[1.164, 3.553, 10.22], [8.499, 0.38, 6.641], [6.005, 5.307, 8.233], [9.253, 5.872, 7.176], [5.872, 3.262, 12.309], [7.092, 3.707, 10.046], [2.183, 1.842, 8.422], [8.112, 10.235, 8.084], [0.698, 2.908, 6.501], [6.246, 8.858, 9.252], [9.8, 2.844, 7.348], [9.676, 5.761, 10.62], [0.999, 2.075, 9.544], [5.594, 0.103, 7.614], [4.608, 5.417, 12.705], [8.465, 9.888, 12.222], [1.512, 9.627, 8.09], [6.058, 7.893, 10.523], [10.091, 1.973, 8.685], [8.877, 7.01, 9.993], [4.563, 4.073, 10.207], [7.318, 10.379, 5.629], [6.81, 0.641, 10.226], [4.474, 4.088, 11.85], [5.906, 8.792, 11.86], [7.854, 5.862, 6.343], [1.434, 7.113, 6.326], [2.254, 7.511, 16.224], [2.653, 8.305, 10.085], [1.994, 0.681, 6.061], [9.397, 4.352, 7.714], [9.653, 8.747, 12.0], [1.548, 0.238, 12.016], [1.711, 4.442, 11.464], [9.517, 4.855, 14.817], [1.423, 1.175, 13.343], [5.011, 2.874, 6.426], [5.503, 6.865, 6.126], [4.252, 7.87, 6.133], [7.358, 6.924, 10.556], [0.599, 9.409, 12.306], [0.945, 0.957, 10.689], [9.069, 6.907, 8.439], [4.816, 9.271, 5.418], [9.547, 8.414, 10.421], [3.141, 0.029, 11.779], [7.408, 3.464, 11.621], [2.5, 8.381, 8.482], [2.096, 2.129, 6.817], [8.59, 2.023, 6.618], [3.308, 7.19, 11.097], [5.71, 4.23, 5.845], [5.738, 3.947, 9.109], [9.621, 5.606, 12.239], [8.061, 2.014, 11.984], [7.355, 0.514, 11.788], [0.517, 4.795, 12.526], [1.685, 7.072, 7.946], [0.053, 6.23, 6.208], [9.991, 10.393, 6.335], [1.025, 9.971, 6.56], [4.756, 6.931, 10.397], [6.66, 10.376, 8.796], [6.28, 5.552, 6.632], [3.852, 8.416, 7.6], [5.303, 1.534, 5.544], [3.381, 3.003, 6.392], [5.571, 2.79, 7.97], [1.128, 8.597, 5.732], [2.95, 3.564, 12.124], [5.718, 0.02, 5.991], [2.946, 6.941, 5.641], [8.02, 7.796, 20.667], [8.009, 1.32, 17.067], [6.377, 9.23, 22.763], [6.561, 6.561, 14.21], [1.093, 0.232, 20.672], [6.374, 3.983, 22.764], [1.044, 5.288, 20.937], [8.127, 3.657, 24.575], [8.126, 8.908, 24.576], [4.624, 5.097, 23.057], [3.762, 5.385, 15.448], [7.576, 6.578, 16.739], [9.88, 6.77, 20.471], [9.875, 9.231, 22.759], [1.133, 1.215, 24.522], [8.125, 10.346, 23.049], [8.226, 4.056, 19.139], [1.129, 4.364, 19.165], [7.647, 5.284, 15.308], [9.878, 1.256, 22.568], [4.627, 1.215, 24.522], [2.873, 3.984, 22.765], [7.034, 2.332, 18.539], [7.073, 1.334, 15.416], [4.627, 10.345, 23.05], [4.884, 2.655, 20.502], [1.124, 3.655, 24.582], [2.512, 2.943, 19.707], [4.662, 7.86, 20.65], [6.376, 6.507, 22.573], [2.875, 7.761, 24.154], [10.22, 2.943, 19.25], [2.875, 2.508, 24.15], [3.232, 9.193, 16.388], [9.876, 2.51, 24.15], [4.232, 2.357, 14.449], [8.081, 9.279, 19.193], [1.121, 8.908, 24.576], [1.126, 5.095, 23.057], [6.382, 6.606, 20.395], [2.921, 5.542, 18.652], [2.878, 1.261, 22.562], [6.331, 4.991, 19.081], [9.782, 1.367, 20.42], [4.621, 3.655, 24.578], [6.516, 1.494, 20.428], [4.666, 6.768, 14.158], [9.879, 3.98, 22.763], [8.119, 1.218, 24.52], [6.377, 7.958, 18.754], [1.132, 6.467, 24.526], [1.124, 10.347, 23.049], [1.582, 7.723, 20.296], [2.88, 6.511, 22.57], [2.874, 9.235, 22.767], [9.875, 6.507, 22.572], [8.127, 6.467, 24.528], [2.421, 0.724, 16.059], [4.446, 4.11, 19.171], [6.374, 1.257, 22.564], [4.627, 8.904, 24.576], [6.377, 7.759, 24.154], [8.259, 4.63, 12.408], [9.846, 5.487, 18.931], [9.876, 7.763, 24.152], [8.168, 2.668, 20.728], [4.312, 3.39, 17.393], [6.374, 2.51, 24.147], [8.128, 5.097, 23.055], [4.626, 6.464, 24.532], [4.473, 5.401, 20.89], [1.182, 4.45, 16.996], [9.509, 7.218, 12.74], [1.113, 9.27, 19.42], [8.471, 3.796, 17.066], [1.24, 9.738, 17.672], [3.749, 9.402, 18.228], [9.258, 0.501, 18.679], [7.721, 9.631, 17.12], [0.803, 0.736, 16.836], [9.938, 8.451, 19.31], [6.61, 8.103, 16.838], [2.922, 1.076, 14.322], [4.557, 3.72, 15.674], [3.247, 1.608, 20.732], [6.068, 2.039, 14.085], [10.12, 3.832, 16.182], [4.506, 9.698, 12.644], [10.018, 1.862, 16.345], [3.875, 9.95, 14.404], [4.424, 0.152, 20.888], [3.555, 7.797, 12.625], [8.201, 0.058, 20.942], [4.91, 9.312, 19.558], [3.115, 6.803, 20.691], [8.164, 5.343, 20.885], [6.269, 3.826, 15.008], [2.489, 5.82, 16.771], [2.362, 5.878, 11.03], [6.055, 0.612, 12.822], [6.334, 10.448, 19.22], [4.996, 8.096, 15.916]]}, "structure_after_r2SCAN": {"cell_angstrom": [10.5, 10.5, 30.0], "elements": "O Si O Si O O O O O O Si O Si O O O O Si O Si O O O Si O O Si O O O O Si Si Si O O Si O Si O O O O O O O Si Si Si O Si O Si Si O Si O O O O Si O Si Si O O O O O O Si O O Hf O O O O O O O Hf O O Hf O O Hf Hf Hf Hf O O O O O Hf O O O O O Hf O Hf Hf Hf O Hf O Hf Hf O O O Hf O Hf Hf O O O O Hf O O O O O O Hf O O Hf O O Hf O O Hf Hf O O O O Ga O O O O O Ga O Ga Ga Ga Ga Ga Ga Ga O O O O O Ga Ga O O Ga O O O O", "tags": "100011000101101101011011100110011111000111001110001001111000010000000100112112122211122211122211212112212121122112112112212212222112221121122211111111111111111111111111111111", "positions_angstrom": [[1.134, 3.58, 10.159], [8.499, 0.38, 6.641], [6.005, 5.307, 8.233], [9.253, 5.872, 7.176], [5.83, 3.314, 12.215], [7.101, 3.713, 10.011], [2.183, 1.842, 8.422], [8.112, 10.235, 8.084], [0.698, 2.908, 6.501], [6.224, 8.883, 9.287], [9.8, 2.844, 7.348], [9.644, 5.788, 10.812], [0.99, 2.088, 9.52], [5.594, 0.103, 7.614], [4.565, 5.49, 12.617], [8.402, 9.918, 12.21], [1.512, 9.627, 8.09], [6.021, 7.863, 10.507], [10.091, 1.973, 8.685], [8.872, 6.96, 10.027], [4.534, 4.106, 10.157], [7.318, 10.379, 5.629], [6.82, 0.69, 10.187], [4.422, 4.153, 11.782], [5.81, 8.709, 11.88], [7.854, 5.862, 6.343], [1.434, 7.113, 6.326], [2.177, 7.676, 15.75], [2.619, 8.364, 10.077], [1.994, 0.681, 6.061], [9.397, 4.352, 7.714], [9.593, 8.763, 12.012], [1.442, 0.285, 12.008], [1.668, 4.468, 11.397], [9.512, 5.22, 14.348], [1.298, 1.221, 13.347], [5.011, 2.874, 6.426], [5.503, 6.865, 6.126], [4.252, 7.87, 6.133], [7.316, 6.896, 10.522], [0.532, 9.454, 12.314], [0.873, 0.994, 10.679], [9.069, 6.907, 8.439], [4.816, 9.271, 5.418], [9.488, 8.402, 10.444], [3.053, 0.156, 11.791], [7.396, 3.512, 11.581], [2.5, 8.381, 8.482], [2.096, 2.129, 6.817], [8.59, 2.023, 6.618], [3.249, 7.207, 11.032], [5.71, 4.23, 5.845], [5.738, 3.947, 9.109], [9.617, 5.612, 12.503], [8.01, 2.057, 11.994], [7.334, 0.554, 11.741], [0.556, 4.764, 12.537], [1.685, 7.072, 7.946], [0.053, 6.23, 6.208], [9.991, 10.393, 6.335], [1.025, 9.971, 6.56], [4.695, 6.94, 10.332], [6.66, 10.376, 8.796], [6.28, 5.552, 6.632], [3.852, 8.416, 7.6], [5.303, 1.534, 5.544], [3.381, 3.003, 6.392], [5.571, 2.79, 7.97], [1.128, 8.597, 5.732], [2.917, 3.595, 12.052], [5.718, 0.02, 5.991], [2.946, 6.941, 5.641], [7.97, 8.002, 20.238], [7.999, 1.47, 16.686], [6.306, 9.465, 22.342], [6.446, 6.811, 14.057], [1.112, 0.497, 20.178], [6.304, 4.218, 22.343], [0.963, 5.496, 20.528], [8.057, 3.892, 24.154], [8.056, 9.144, 24.155], [4.554, 5.333, 22.636], [3.699, 5.502, 15.225], [7.561, 6.772, 16.475], [9.868, 7.026, 20.052], [9.805, 9.466, 22.338], [1.063, 1.45, 24.101], [8.055, 10.581, 22.628], [8.18, 4.296, 18.725], [1.049, 4.576, 18.756], [7.574, 5.504, 15.013], [9.808, 1.492, 22.147], [4.557, 1.45, 24.101], [2.802, 4.219, 22.344], [7.05, 2.553, 18.103], [7.113, 1.509, 15.025], [4.557, 10.58, 22.629], [4.792, 2.843, 20.1], [1.053, 3.89, 24.162], [2.402, 3.173, 19.357], [4.609, 8.092, 20.304], [6.306, 6.742, 22.152], [2.805, 7.996, 23.733], [10.132, 3.168, 18.833], [2.805, 2.743, 23.728], [3.07, 9.36, 16.134], [9.806, 2.746, 23.729], [4.211, 2.499, 14.219], [8.037, 9.485, 18.808], [1.051, 9.143, 24.156], [1.055, 5.331, 22.636], [6.318, 6.817, 19.984], [2.83, 5.736, 18.245], [2.808, 1.496, 22.141], [6.246, 5.188, 18.687], [9.728, 1.584, 19.99], [4.551, 3.89, 24.157], [6.445, 1.719, 19.99], [4.544, 6.934, 13.999], [9.808, 4.215, 22.342], [8.048, 1.453, 24.099], [6.255, 8.195, 18.394], [1.062, 6.703, 24.105], [1.054, 10.582, 22.628], [1.509, 7.911, 19.868], [2.81, 6.746, 22.149], [2.804, 9.471, 22.346], [9.805, 6.742, 22.152], [8.057, 6.702, 24.107], [2.474, 1.005, 15.918], [4.359, 4.311, 18.811], [6.304, 1.493, 22.143], [4.557, 9.14, 24.155], [6.306, 7.994, 23.733], [8.152, 4.66, 12.438], [9.803, 5.742, 18.52], [9.806, 7.998, 23.731], [8.101, 2.886, 20.308], [4.244, 3.423, 17.125], [6.303, 2.745, 23.726], [8.057, 5.332, 22.634], [4.556, 6.7, 24.111], [4.398, 5.634, 20.488], [1.09, 4.64, 16.572], [9.468, 7.307, 12.831], [1.211, 9.482, 18.903], [8.477, 4.116, 16.608], [1.012, 9.82, 17.078], [3.305, 9.531, 18.13], [9.224, 0.707, 18.27], [7.676, 9.811, 16.742], [0.739, 0.932, 16.36], [9.928, 8.759, 18.978], [6.569, 8.279, 16.485], [2.92, 1.226, 14.125], [4.517, 3.863, 15.442], [3.11, 1.766, 20.288], [6.004, 2.18, 13.813], [10.082, 4.044, 15.7], [4.475, 9.788, 12.514], [9.961, 2.09, 15.914], [3.82, 10.071, 14.277], [4.359, 0.375, 20.486], [3.409, 7.861, 12.535], [8.118, 0.289, 20.511], [4.802, 9.525, 19.161], [3.063, 7.056, 20.292], [8.103, 5.562, 20.46], [6.227, 4.032, 14.84], [2.367, 6.014, 16.398], [2.309, 5.896, 10.945], [5.956, 0.638, 12.664], [6.224, 10.671, 18.769], [4.851, 8.244, 15.813]]}, "run_times": ["melt and quench of 2 cells with the learned potential PET-MAD, 64 runs (174 atoms): 2,351 to 6,699 s each on 4 vCPUs (AMD EPYC, Intel Xeon).", "r²SCAN relaxation, 128 runs (174 atoms): 99 to 1,350 s each on 16 vCPUs (AMD EPYC, Intel Xeon).", "HSE06 single point, 4 runs (174 atoms): 418 to 975 s each on 16 vCPUs (AMD EPYC, Intel Xeon)."]}